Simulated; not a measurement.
{"formula": "BiIn2Se4", "space_group": "I4/m", "property": "electric field gradients and quadrupole couplings", "method": {"name": "r²SCAN+rVV10", "program": "dft", "known_error": "In our tests on 74 crystals, none a known magnet or with a U, 83 quadrupole couplings lay typically 10% from the measured ones, but small ones can be far off, and in four salts with nearly degenerate d orbitals Fe's Mössbauer splittings were mostly 1.6 to 3 times too large."}, "notes": ["The gradients are for atoms at rest. Vzz is the tensor's principal value of largest size. A coupling is the size of eQVzz/h, for the isotope's tabulated quadrupole moment Q (Stone, IAEA, INDC(NDS)-0833, 2021, and for Bi arXiv:2503.19488). The gradients are calculated with harder PAW data than usual, which can change the gradients at elements other than Bi by about a tenth.", "Spin–orbit coupling is left out, which can move the gradients at and beside Bi and In. In our tests it moved some heavy elements' by next to nothing, and Bi's in Bi₂Se₃ by over half.", "The gradients are those of the magnetic state, whose order, uneven filling of the orbitals or slight distortion can give a site a gradient or an asymmetry that the structure's symmetry forbids. Where it makes a site's atoms differ, the largest is given. An NQR line leaves out the hyperfine field of that order, which would split it.", "The remaining notes are on the crystal's structure and ground state.", "Without spin–orbit coupling, the gap in r²SCAN+rVV10 of a compound of Pb, Bi or Po can be far wider than the real one, as it is in PbTe and Bi₂Te₃.", "With spin–orbit coupling a gap in r²SCAN+rVV10 is usually too narrow, so it needn't be nearer the real one than the gap without.", "r²SCAN+rVV10 can choose the wrong magnetic order, or give one to a crystal that really has none."], "caution": "The crystal's structure or ground state is in some doubt; see the notes after the results.", "structure": {"cell": {"a": 7.779, "c": 6.863}, "sites": [["Bi", "2a", 0, 0, 0], ["In", "4d", 0, 0.5, 0.25], ["Se", "8h", 0.1889, 0.3306, 0]], "relaxed_in": "r²SCAN+rVV10", "starting_structure": "a calculated one from the Alexandria database"}, "values": {"sites": {"Bi": {"Vzz_1e21_V_per_m2": -80.3, "asymmetry": 0.0, "Vzz_axis": "along c", "isotope": "209Bi", "quadrupole_coupling_size_MHz": 819, "highest_NQR_line_MHz": 137}, "In": {"Vzz_1e21_V_per_m2": -4.96, "asymmetry": 0.01, "isotope": "115In", "quadrupole_coupling_size_MHz": 92.5, "highest_NQR_line_MHz": 15.4}, "Se": {"Vzz_1e21_V_per_m2": -11.6, "asymmetry": 0.48}}}, "ground_state": {"method": "r²SCAN+rVV10", "program": "dft", "energy_above_hull_meV_per_atom": 82, "magnetic_order": "antiferromagnetic"}, "notes_on_the_results": {"notes": ["By Löwdin's projections, Bi's p orbital along the axis of Vzz holds 1.03 electrons, and the two across it 0.72 each on average. These counts move charge from anions to cations, so they compare only between sites with like neighbours, and to about 0.03 electron. In our tests such counts followed large changes of a gradient, but not always those of about 10%.", "The remaining notes are on the crystal's structure and ground state.", "The crystal lies 82 meV per atom above another structure of this formula, one built by analogy with a form of BiGa₂Se₄, in space group P4/nnc."]}, "run_times": {"this_property": ["r²SCAN+rVV10 single point with electric field gradients (14 atoms, 96 k-points, spin-polarised, 800 eV cutoff): 2.1 min on 16 vCPUs (AMD EPYC).", "r²SCAN+rVV10 single point (14 atoms, 96 k-points, spin-polarised): 42 s on 16 vCPUs (AMD EPYC).", "Together these used 45 vCPU-minutes."]}}